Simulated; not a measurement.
{"formula": "Sc2AlMoO6", "space_group": "R3", "property": "orbital make-up of the electronic states", "method": {"name": "r²SCAN+U (U = 2.7 eV on Mo), with Löwdin's projections of the states", "program": "our DFT code", "known_error": "In our tests on eleven compounds of Cr to Ni, VASP's U, which acts on other orbitals than our DFT code's, gave the d states 1 to 9 points more of the valence edge, in one made the lowest empty state another band's, and moved the d states' centre up by up to 0.4 eV and the anion's p down by up to 0.6 in the five where those were compared, while another choice of orbitals often changes a share by 10 to 60% of itself."}, "notes": ["Our DFT code projects the states on free atoms' orbitals, made orthogonal by Löwdin's method, and our own script averages over energy, so counts and shares are approximate.", "A shell's centre is the mean energy of the middle 80% of its filled states, over all its element's atoms, and its marks are the means around their 10% and 90% points. Its count includes its share of the bonds, so a formally empty shell has one too.", "What a shell has below the lowest energy that is counted, as in the 2s bands of N, O and F, is left out, so its count can be short.", "Energies are from the valence-band top, and states are counted down to −12 eV. A shell may have gaps between its marks, so its centre is a mean and needn't be a level. Weight in a distant band can pull a mark far out, and the centre too.", "The U lowers the filled states of the shell that it acts on and raises the empty ones, so these figures depend on its size.", "The shares of the highest filled and the lowest empty state are means over any states that are degenerate with them. Those within 0.3 eV can differ, since a flatter band nearby can outweigh that state.", "The rest of the states lies in shells that aren't named, such as most elements' outer s, or in no orbital, as between the atoms. Most metals' empty p shells aren't projected on, so their neighbours' counts and shares take in part of that weight.", "The d shell of Sc is wide enough to take in part of the neighbours' states, so its weight in the filled states can be too high.", "The remaining notes are on the crystal's structure and ground state.", "In r²SCAN+U, our DFT code puts Mo₂O₃, of which our lists have no measured sample, 0.2 eV per Mo below a mixture of Mo and MoO₂, with the metal at its fitted energy. VASP, whose U acts on other orbitals, puts it 0.1 eV above. So the energy of a reaction in which trivalent Mo changes its valence is unsure by a few tenths of an eV per Mo, which can bear on the energy above the hull.", "The gap in r²SCAN+U may be too narrow, but a U on Mo or W can also open a gap in a crystal that is really a metal.", "r²SCAN+U can choose the wrong magnetic order, or give one to a crystal that really has none."], "structure": {"cell": {"a": 5.21, "c": 13.876}, "sites": [["Sc", "3a", 0, 0, 0], ["Sc", "3a", 0, 0, 0.5], ["Al", "3a", 0, 0, 0.2084], ["Mo", "3a", 0, 0, 0.7087], ["O", "9b", 0.0342, 0.3341, 0.2748], ["O", "9b", 0.0517, 0.6756, 0.782]], "relaxed_in": "r²SCAN+U (U = 2.7 eV on Mo)", "starting_structure": "a calculated one from the Alexandria database"}, "values": {"filled_shells": {"Sc 3d": {"electrons_per_atom": 1.2, "centre_eV": -3.97, "lower_mark_eV": -5.9, "upper_mark_eV": -2.0}, "Al 3p": {"electrons_per_atom": 0.6, "centre_eV": -5.08, "lower_mark_eV": -5.9, "upper_mark_eV": -3.0}, "Mo 4d": {"electrons_per_atom": 4.1, "centre_eV": -2.7, "lower_mark_eV": -5.8, "upper_mark_eV": -0.1}, "O 2p": {"electrons_per_atom": 5.0, "centre_eV": -3.62, "lower_mark_eV": -5.7, "upper_mark_eV": -1.9}}, "shares_within_0.3_eV_of_the_valence_band_top_percent": {"Mo 4d": 56, "O 2p": 37, "Sc 3d": 4, "Al 3p": 1, "the rest": 3}, "shares_within_0.3_eV_of_the_conduction_band_bottom_percent": {"Sc 3d": 56, "Mo 4d": 33, "O 2p": 7, "the rest": 3}, "shares_of_the_highest_filled_state_percent": {"Mo 4d": 52, "O 2p": 42, "Sc 3d": 3, "the rest": 2}, "shares_of_the_lowest_empty_state_percent": {"Sc 3d": 59, "Mo 4d": 32, "O 2p": 6, "the rest": 2}}, "ground_state": {"method": "r²SCAN+U", "program": "our DFT code", "energy_above_hull_meV_per_atom": 58, "magnetic_order": "antiferromagnetic"}, "run_times": {"this_property": ["Our DFT code, r²SCAN+U single point with density of states (20 atoms, 100 k-points, 880-point k-mesh for the density of states, spin-polarised): 6.3 min on 16 vCPUs (Intel Xeon)."]}}